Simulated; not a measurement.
{"formula": "SmTe", "space_group": "Fm-3m", "property": "sound speeds, the Debye temperature, and rough estimates of the thermal conductivity", "method": {"name": "Christoffel's equation for sound, starting from the crystal as relaxed in RPBE", "program": "dft", "run_in": "RPBE", "by_quantity": ["Debye temperature, longitudinal speed of sound, transverse speed of sound: RPBE, from the elastic constants"], "in_general": "The elastic constants, from strained cells in the ground state's own method, give the speeds and the Debye temperature. Cahill's model gives the conductivity of a glass, and Slack's formula a rough one for the crystal, with no scattering calculated and the anharmonicity guessed from Poisson's ratio. In our test on 51 measured crystals, with r²SCAN's elastic constants, Slack's was typically off by a factor of 2.6, either way. The ground state's own program gives the stresses. Our own scripts fit the elastic constants to them, and apply the published formulas.", "caveats": ["The ground state's runs didn't search the filling of the open d or f shell, so a state of lower energy, perhaps with a gap, may have been missed.", "Its ground states have the 4f electrons of Sm in the valence, without multiplets, so a moment is a spin moment alone. The real Sm²⁺ ion has no moment in its ground state, since its orbital moment cancels its spin. So the magnetic order here isn't real, though in our tests with r²SCAN+U it moved the gap by 0.5 eV."]}, "structure": {"cell": {"a": 6.615}, "sites": [["Sm", "4a", 0, 0, 0], ["Te", "4b", 0.5, 0.5, 0.5]], "relaxed_in": "RPBE", "starting_structure": "a measured one from the Crystallography Open Database"}, "values": {"longitudinal_sound_speed_of_a_polycrystal_in_km/s": 3.04, "shear_sound_speed_of_a_polycrystal_in_km/s": 1.84, "Debye_mean_of_the_sound_speeds_in_km/s": 1.99, "highest_sound_speed_in_any_direction_in_km/s": 3.54, "lowest_sound_speed_in_any_direction_in_km/s": 1.52, "acoustic_impedance_of_a_polycrystal_in_MRayl": 19.4, "Debye_temperature_from_the_elastic_constants_in_K": 179, "least_lattice_thermal_conductivity_at_300_K_by_Cahill's_model_in_W/(m_K)": 0.33, "lattice_thermal_conductivity_at_300_K_by_Slack's_formula_in_W/(m_K)": null}, "notes_on_the_results": {"notes": ["Sound, from the elastic constants by the DFT code's RPBE: in a polycrystal 3.04 km/s lengthwise and 1.84 in shear, from a bulk modulus of 29.9 GPa, a shear modulus of 21.7 GPa and a density of 6.38 g/cm³. Its acoustic impedance is 19.4 MRayl.", "The three waves' speeds in km/s are 3.54, 1.52 and 1.52 along a. Over all directions they range from 1.52 to 3.54.", "Debye temperature: 179 K, from a mean speed of 1.99 km/s, which is over the single crystal's directions and weights the slowest waves most.", "Cahill's model gives 0.33 W/(m K) at 300 K for the conductivity that its lattice would have as a glass, which is roughly the least that it could have.", "In RPBE it is a metal, whose electrons carry and scatter heat, so Slack's estimate is left out."]}, "run_times": {"this_calculation": ["RPBE relaxation in a fixed cell for the elastic constants, 2 runs (2 atoms, 18×18×18 k-mesh, spin-polarised, 1 step): 24 to 65 s each on 16 vCPUs.", "RPBE relaxation in a fixed cell for the elastic constants (2 atoms, 18×18×18 k-mesh, spin-polarised, 1 step): 19 s on 4 vCPUs (AMD EPYC).", "Together these used 25 vCPU-minutes."]}}